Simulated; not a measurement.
{"molecule": "FeI(CO)3", "what": "The cross section and rate for the ionisation of tricarbonyliodoiron by electrons, with its polarisability, in the gas", "formula": "C3FeIO3", "ligands": {"CO": "carbonyl"}, "about": "Each species is calculated as one molecule in vacuum, in its lowest form found. Molecules are chosen to fill series, and some have never been made.", "series": ["The ions of MI(CO)3, in the gas", "The ions of Fe(CO)3X, in the gas", "The ions of FeIₙ(CO)3, in the gas", "The ions of FeI(CO)ₙ, in the gas"], "method": {"structure": "The lowest form found of the neutral, a doublet, from starts that the learned potential OrbMol-v2 proposed. It was relaxed in ωB97X-D3(BJ), in PySCF.", "cross_section": "The binary-encounter-Bethe (BEB) model of Kim and Rudd (Phys. Rev. A 50, 3954), a formula with no fitted constant, on the binding and kinetic energies of Hartree–Fock orbitals from PySCF 2.15.1. Those are in def2-TZVP. The level with the largest share (69%) of the orbital that ωB97X-D3(BJ)'s ion lacks is moved to ωB97M-V's vertical ionisation energy, as is any that lies above that, and the others keep Hartree–Fock's energies, which are often too deep. The rates depend strongly on those levels, so they're rougher than the peak. It's the total over all the ions that a collision gives, but leaves out excitation followed by autoionisation. Orbitals of like energies are listed together. Atoms beyond Ne have that basis uncontracted, and SBKJC core potentials, after Huo and Kim (Chem. Phys. Lett. 319, 576). Ionisation from those cores is left out.", "on_G₀W₀'s_levels": "The same sum, on ωB97X-D3(BJ)'s orbitals in that basis, with their binding energies from PySCF's G₀W₀ (density-fitted, by analytic continuation), and with no level moved. Each estimates a band of the photoelectron spectrum, without spin–orbit coupling, though beyond about 20 eV a real band often breaks up into satellites. Levels that DFT puts deeper than 40 eV only keep DFT's energies, and are marked so. A level's make-up is Löwdin's, in the free atoms' orbitals. Each spin has levels of its own, which only roughly stand for the ion's multiplets.", "dipole_and_polarisability": "ωB97M-V without its VV10 term, in PySCF, with all electrons in x2c-TZVPPall and diffuse functions. The polarisability is the electronic part alone, from the dipole in small static fields."}, "checks_against_measurements": ["On 1 measured peak cross section of a transition metal's compound, BEB on Hartree–Fock's levels is off by 0.30 Å² (2.0%), but that is too few to judge. BEB on G₀W₀'s levels is off by 9.7%.", "The rates, and the cross sections away from the peak, aren't checked.", "On 23 measured first photoelectron bands of transition metals' compounds (mostly closed shells), G₀W₀ is off by a mean of 0.25 eV (2.6%) and at most 0.7 eV, which passes the limit of 5% that was set beforehand. Their deeper levels aren't checked.", "On 16 measured polarisabilities (of hydrides, halides, three metallocenes and OsO4), ωB97M-V is off by a mean of 0.31 Å³ (3.6%), which passes the limit of 6% that was set beforehand, as do its trends. It had no case like this one, so this counts as unchecked."], "doubts": ["Some of these results are doubtful; see the notes after them."], "vertical_ionisation_energy_eV": {"ωB97M-V": 8.31, "PBE0-D3(BJ)": 8.32, "r²SCAN-D4": 8.51, "B2GP-PLYP-D3(BJ)": 8.91, "CCSD(T)": 8.43}, "Hartree–Fock_orbitals_[binding_eV,kinetic_eV,electrons]": [[8.7, 40.0, 1], [9.1, 18.7, 2], [9.1, 24.9, 1], [10.3, 20.7, 2], [11.0, 95.6, 1], [12.0, 152.1, 2, "moved to the ionisation energy"], [13.7, 169.2, 2], [14.1, 167.6, 1], [14.9, 159.5, 1], [17.5, 56.0, 4], [18.3, 54.0, 9], [18.7, 56.1, 2], [19.1, 51.9, 1], [19.8, 49.3, 1], [19.9, 58.1, 1], [22.5, 55.7, 2], [22.7, 70.8, 2], [22.8, 51.2, 2], [23.7, 40.9, 2], [42.1, 78.1, 6], [70.7, 103.3, 1], [72.3, 102.7, 2], [76.0, 104.0, 3], [112.5, 56.0, 1], [116.1, 56.4, 1], [310.3, 436.1, 6], [563.0, 794.4, 6]], "BEB_cross_section_Å²": {"10 eV": 0.493, "12 eV": 1.72, "15 eV": 3.45, "20 eV": 5.97, "30 eV": 10.5, "50 eV": 14.4, "70 eV": 15.6, "100 eV": 15.5, "200 eV": 13.0, "500 eV": 8.11, "1000 eV": 5.06}, "its_peak": {"eV": 82, "Å²": 15.7}, "BEB_rate_coefficient_for_Maxwellian_electrons_m³_per_s": {"kT = 2 eV": {"value": 7.7e-16, "with_the_methods'_highest_and_lowest_ionisation_energies": [7.2e-16, 7.7e-16]}, "kT = 3 eV": {"value": 4.8e-15, "with_the_methods'_highest_and_lowest_ionisation_energies": [4.6e-15, 4.8e-15]}, "kT = 5 eV": {"value": 2.5e-14, "with_the_methods'_highest_and_lowest_ionisation_energies": [2.4e-14, 2.5e-14]}, "kT = 10 eV": {"value": 1.1e-13, "with_the_methods'_highest_and_lowest_ionisation_energies": [1.1e-13, 1.1e-13]}}, "on_G₀W₀'s_levels": {"G₀W₀_levels_[binding_eV,kinetic_eV,electrons,make-up]": [[8.5, 44.2, 1, "80% I 5p"], [8.5, 62.6, 1, "64% I 5p, 25% Fe 3d"], [8.7, 31.1, 1, "89% I 5p"], [8.7, 154.4, 1, "85% Fe 3d"], [8.8, 40.9, 1, "81% I 5p"], [9.3, 105.5, 1, "60% Fe 3d, 32% I 5p"], [9.4, 162.8, 1, "88% Fe 3d"], [9.6, 163.2, 1, "84% Fe 3d"], [9.7, 138.6, 1, "77% Fe 3d"], [9.8, 110.6, 1, "59% Fe 3d"], [10.1, 37.9, 1, "72% I 5p"], [10.2, 27.6, 1, "78% I 5p"], [10.4, 139.8, 1, "73% Fe 3d"], [15.3, 53.6, 2, "35% C 2s, 28% O 2p"], [15.5, 68.4, 2, "30% C 2s, 24% O 2p"], [16.6, 54.7, 7, "64% O 2p, 29% C 2p"], [16.9, 54.2, 5, "62% O 2p, 32% C 2p"], [17.2, 57.5, 2, "42% O 2p, 23% C 2p"], [19.6, 71.8, 4, "55% O 2p, 20% O 2s"], [19.8, 57.6, 2, "32% O 2p, 26% C 2s"], [20.4, 14.6, 2, "80% I 5s"], [35.7, 79.3, 6, "57% O 2s"], [62.7, 103.2, 2, "100% Fe 3p", "DFT's"], [64.4, 103.4, 4, "99% Fe 3p", "DFT's"], [99.1, 56.0, 2, "96% Fe 3s", "DFT's"], [283.7, 435.3, 6, "99% C 1s", "DFT's"], [526.1, 793.7, 6, "100% O 1s", "DFT's"]], "BEB_cross_section_Å²": {"10 eV": 0.521, "12 eV": 1.74, "15 eV": 3.42, "20 eV": 6.43, "30 eV": 11.6, "50 eV": 16.2, "70 eV": 17.5, "100 eV": 17.6, "200 eV": 14.9, "500 eV": 9.28, "1000 eV": 5.78}, "its_peak": {"eV": 85, "Å²": 17.7}, "BEB_rate_coefficient_for_Maxwellian_electrons_m³_per_s": {"kT = 2 eV": 7.9e-16, "kT = 3 eV": 5e-15, "kT = 5 eV": 2.7e-14, "kT = 10 eV": 1.2e-13}, "agreement": "Its first level, at 8.46 eV, is 1% above ωB97M-V's vertical ionisation energy without its spin–orbit shift. Its peak is 13% above that on Hartree–Fock's levels, and its rate at kT = 3 eV is 4% above theirs."}, "in_ωB97M-V": {"dipole_moment_D": 3.03, "mean_polarisability_Å³": 16.7}, "atoms_in_ωB97X-D3(BJ)_Å": "Fe 0.000 0.000 0.000; I -1.103 0.473 -2.225; C 1.282 -0.934 -0.968; O 2.056 -1.499 -1.567; C -1.384 0.978 0.763; O -2.229 1.575 1.217; C 0.783 -0.338 1.578; O 1.279 -0.551 2.579", "notes_on_the_results": {"doubts": ["The methods disagree on the spin of FeI(CO)3: the quartet is lower in ωB97M-V, by up to 0.02 eV. The relaxed FeI(CO)3 is taken as the doublet in every method."]}, "run_times": ["ωB97X-D3(BJ) relaxations of a neutral species, with its vibrations, and its single points in four functionals and with spin–orbit coupling, and its ions at that structure, its Hartree–Fock orbitals and its dipole in small fields, in PySCF (8 atoms): 3,148 s on 8 vCPUs (AMD EPYC).", "ωB97X-D3(BJ) single points of a neutral and its cation, with the neutral's Hartree–Fock orbitals and G0W0 levels, in PySCF (8 atoms): 386 s on 8 vCPUs (Intel Xeon)."]}